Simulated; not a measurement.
{"formula": "MgHf2Zr", "space_group": "P4/mmm", "property": "plasma frequency and Fermi velocity", "method": {"name": "r²SCAN", "program": "The DFT code and BoltzTraP2 26.3.1", "known_error": "In our tests on 28 metals, its plasma frequencies missed the measured ones by 13% in the median and were mostly too high, most of all in the magnets Fe and FeSn, at 1.7 and 2.6 times the measured."}, "notes": ["BoltzTraP2 interpolated the bands from 216 irreducible k-points. The sums over the Fermi surface are at 300 K, without spin–orbit coupling. The plasma frequency is Drude's, unscreened. All electrons are taken to have one mean free path λ, which isn't calculated. Correlations that make electrons heavier are left out."], "values": {"plasma_frequency_eV": 4.0, "rms_fermi_velocity_1e5_m_per_s": 3.75, "resistivity_times_mean_free_path_1e-16_ohm_m2": 12.3, "lowest_plasma_frequency_eV": 2.98, "highest_plasma_frequency_eV": 4.43, "resistivity_times_mean_free_path_along_best_axis_1e-16_ohm_m2": 10.1, "resistivity_times_mean_free_path_along_worst_axis_1e-16_ohm_m2": 21.6}, "structure": {"cell": {"a": 3.137, "c": 9.158}, "sites": [["Mg", "1a", 0, 0, 0], ["Hf", "2h", 0.5, 0.5, 0.2567], ["Zr", "1b", 0, 0, 0.5]], "relaxed_in": "r²SCAN", "starting_structure": "a calculated one from the Alexandria database"}, "ground_state": {"method": "r²SCAN", "program": "dft", "energy_above_hull_meV_per_atom": 93, "magnetic_order": "none"}, "notes_on_the_results": {"notes": ["The plasma frequency is 4.43 eV in the ab plane and 2.98 along c, with a root mean square of 4.00. On their own k-mesh, these sums have 0.98 states per eV and atom at the Fermi level.", "The resistivity times λ is 10.1 × 10⁻¹⁶ Ω m² in the ab plane and 21.6 along c, with a harmonic mean of 12.3."]}, "run_times": {"this_property": ["r²SCAN single point with band energies, 3 runs (4 atoms, 486 k-points): from 17 s (bands at 98 k-points) to 27 s (bands at 320 k-points) on 4 vCPUs (Intel Xeon), summing to 66 s.", "BoltzTraP2, band interpolation and Boltzmann transport, 2 runs (4 atoms, 4 bands): 5 s (216 irreducible k-points) and 6 s (98 irreducible k-points) on 4 vCPUs (AMD EPYC).", "Together these used 5.1 vCPU-minutes."]}}